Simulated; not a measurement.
{"formula": "C10H8MnN14", "space_group": "P-1", "property": "electric field gradients and quadrupole couplings", "method": {"name": "r²SCAN+rVV10", "program": "dft", "known_error": "In our tests on 74 crystals, none a known magnet or with a U, 83 quadrupole couplings lay typically 10% from the measured ones, but small ones can be far off, and in four salts with nearly degenerate d orbitals Fe's Mössbauer splittings were mostly 1.6 to 3 times too large."}, "notes": ["The gradients are for atoms at rest. Vzz is the tensor's principal value of largest size. A coupling is the size of eQVzz/h, for the isotope's tabulated quadrupole moment Q (Stone, IAEA, INDC(NDS)-0833, 2021). A site's number counts its element's sites in the structure's order.", "The gradients are those of the magnetic state, whose order, uneven filling of the orbitals or slight distortion can give a site a gradient or an asymmetry that the structure's symmetry forbids. Where it makes a site's atoms differ, the largest is given. An NQR line leaves out the hyperfine field of that order, which would split it.", "Our tests had no ²H, and no ¹⁴N in a molecule. Where water or a CH₃, NH₃ or NH₄ group turns, a measured coupling is an average, and can be far smaller.", "The remaining notes are on the crystal's structure and ground state.", "r²SCAN makes azides too stable beside N₂. So an azide can seem stable though the real one would release energy by giving off N₂.", "Without a U, the gap in r²SCAN+rVV10 of a compound with moments on an open d shell can be several times too narrow.", "r²SCAN+rVV10 can choose the wrong magnetic order, or give one to a crystal that really has none."], "caution": "Some of these results are doubtful; see the notes after them.", "structure": {"cell": {"a": 8.172, "b": 8.155, "c": 11.838, "alpha": 83.24, "beta": 69.85, "gamma": 79.85}, "sites": [["Mn", "2i", 0.0374, 0.2966, 0.4802], ["C", "2i", 0.217, 0.7923, 0.2589], ["C", "2i", 0.2894, 0.3306, 0.2154], ["C", "2i", 0.3577, 0.7609, 0.3993], ["C", "2i", 0.3579, 0.8527, 0.1709], ["C", "2i", 0.3993, 0.6699, 0.8611], ["C", "2i", 0.3985, 0.6965, 0.7424], ["C", "2i", 0.4408, 0.3433, 0.118], ["C", "2i", 0.4426, 0.2922, 0.3487], ["C", "2i", 0.4953, 0.1326, 0.7988], ["C", "2i", 0.495, 0.1795, 0.6815], ["N", "2i", 0.0367, 0.315, 0.0478], ["N", "2i", 0.0428, 0.843, 0.6347], ["N", "2i", 0.0921, 0.0348, 0.8639], ["N", "2i", 0.0951, 0.4718, 0.5834], ["N", "2i", 0.105, 0.9669, 0.6022], ["N", "2i", 0.1133, 0.4424, 0.6803], ["N", "2i", 0.1043, 0.673, 0.9488], ["N", "2i", 0.1313, 0.4137, 0.7736], ["N", "2i", 0.1678, 0.0907, 0.57], ["N", "2i", 0.2144, 0.7478, 0.3722], ["N", "2i", 0.2223, 0.0566, 0.8687], ["N", "2i", 0.2493, 0.6584, 0.9629], ["N", "2i", 0.2884, 0.3058, 0.3295], ["N", "2i", 0.3558, 0.0701, 0.8905], ["H", "2i", 0.1003, 0.7807, 0.2386], ["H", "2i", 0.1637, 0.3387, 0.2019], ["H", "2i", 0.2773, 0.7086, 0.7217], ["H", "2i", 0.3539, 0.89, 0.081], ["H", "2i", 0.3508, 0.7219, 0.4914], ["H", "2i", 0.3841, 0.1685, 0.6539], ["H", "2i", 0.4351, 0.3621, 0.0273], ["H", "2i", 0.4359, 0.2704, 0.4422]], "relaxed_in": "r²SCAN+rVV10", "starting_structure": "a measured one from the Crystallography Open Database"}, "values": {"sites": {"Mn": {"Vzz_1e21_V_per_m2": -1.69, "asymmetry": 0.87, "Vzz_axis": "towards a neighbouring N", "isotope": "55Mn", "quadrupole_coupling_size_MHz": 13.5, "highest_NQR_line_MHz": 3.64}, "C1": {"Vzz_1e21_V_per_m2": 3.17, "asymmetry": 0.75}, "C2": {"Vzz_1e21_V_per_m2": 3.29, "asymmetry": 0.75}, "C3": {"Vzz_1e21_V_per_m2": 2.91, "asymmetry": 0.71}, "C4": {"Vzz_1e21_V_per_m2": 2.51, "asymmetry": 0.26}, "C5": {"Vzz_1e21_V_per_m2": -3.53, "asymmetry": 0.25}, "C6": {"Vzz_1e21_V_per_m2": 2.19, "asymmetry": 0.32}, "C7": {"Vzz_1e21_V_per_m2": 2.38, "asymmetry": 0.29}, "C8": {"Vzz_1e21_V_per_m2": 3.0, "asymmetry": 0.68}, "C9": {"Vzz_1e21_V_per_m2": -3.6, "asymmetry": 0.18}, "C10": {"Vzz_1e21_V_per_m2": 2.31, "asymmetry": 0.31}, "N1": {"Vzz_1e21_V_per_m2": 4.46, "asymmetry": 0.14, "isotope": "14N", "quadrupole_coupling_size_MHz": 2.2, "highest_NQR_line_MHz": 1.73}, "N2": {"Vzz_1e21_V_per_m2": 4.19, "asymmetry": 0.26, "isotope": "14N", "quadrupole_coupling_size_MHz": 2.07, "highest_NQR_line_MHz": 1.69}, "N3": {"Vzz_1e21_V_per_m2": 4.42, "asymmetry": 0.04, "isotope": "14N", "quadrupole_coupling_size_MHz": 2.19, "highest_NQR_line_MHz": 1.66}, "N4": {"Vzz_1e21_V_per_m2": 6.63, "asymmetry": 0.03, "isotope": "14N", "quadrupole_coupling_size_MHz": 3.28, "highest_NQR_line_MHz": 2.49}, "N5": {"Vzz_1e21_V_per_m2": -0.84, "asymmetry": 0.15, "isotope": "14N", "quadrupole_coupling_size_MHz": 0.413, "highest_NQR_line_MHz": 0.326}, "N6": {"Vzz_1e21_V_per_m2": -0.81, "asymmetry": 0.38, "isotope": "14N", "quadrupole_coupling_size_MHz": 0.398, "highest_NQR_line_MHz": 0.336}, "N7": {"Vzz_1e21_V_per_m2": 1.54, "asymmetry": 0.76, "isotope": "14N", "quadrupole_coupling_size_MHz": 0.763, "highest_NQR_line_MHz": 0.717}, "N8": {"Vzz_1e21_V_per_m2": 1.54, "asymmetry": 0.96, "isotope": "14N", "quadrupole_coupling_size_MHz": 0.76, "highest_NQR_line_MHz": 0.752}, "N9": {"Vzz_1e21_V_per_m2": 4.29, "asymmetry": 0.21, "isotope": "14N", "quadrupole_coupling_size_MHz": 2.12, "highest_NQR_line_MHz": 1.7}, "N10": {"Vzz_1e21_V_per_m2": -7.19, "asymmetry": 0.09, "isotope": "14N", "quadrupole_coupling_size_MHz": 3.55, "highest_NQR_line_MHz": 2.74}, "N11": {"Vzz_1e21_V_per_m2": 1.68, "asymmetry": 0.63, "isotope": "14N", "quadrupole_coupling_size_MHz": 0.829, "highest_NQR_line_MHz": 0.752}, "N12": {"Vzz_1e21_V_per_m2": 10.3, "asymmetry": 0.16, "isotope": "14N", "quadrupole_coupling_size_MHz": 5.11, "highest_NQR_line_MHz": 4.03}, "N13": {"Vzz_1e21_V_per_m2": -7.07, "asymmetry": 0.08, "isotope": "14N", "quadrupole_coupling_size_MHz": 3.49, "highest_NQR_line_MHz": 2.69}, "N14": {"Vzz_1e21_V_per_m2": 10.2, "asymmetry": 0.15, "isotope": "14N", "quadrupole_coupling_size_MHz": 5.02, "highest_NQR_line_MHz": 3.96}, "H1": {"Vzz_1e21_V_per_m2": 2.79, "asymmetry": 0.08, "isotope": "2H", "quadrupole_coupling_size_MHz": 0.193, "highest_NQR_line_MHz": 0.148}, "H2": {"Vzz_1e21_V_per_m2": 2.8, "asymmetry": 0.08, "isotope": "2H", "quadrupole_coupling_size_MHz": 0.193, "highest_NQR_line_MHz": 0.149}, "H3": {"Vzz_1e21_V_per_m2": 2.75, "asymmetry": 0.1, "isotope": "2H", "quadrupole_coupling_size_MHz": 0.19, "highest_NQR_line_MHz": 0.147}, "H4": {"Vzz_1e21_V_per_m2": 2.84, "asymmetry": 0.07, "isotope": "2H", "quadrupole_coupling_size_MHz": 0.196, "highest_NQR_line_MHz": 0.15}, "H5": {"Vzz_1e21_V_per_m2": 2.84, "asymmetry": 0.08, "isotope": "2H", "quadrupole_coupling_size_MHz": 0.196, "highest_NQR_line_MHz": 0.151}, "H6": {"Vzz_1e21_V_per_m2": 2.75, "asymmetry": 0.1, "isotope": "2H", "quadrupole_coupling_size_MHz": 0.19, "highest_NQR_line_MHz": 0.147}, "H7": {"Vzz_1e21_V_per_m2": 2.89, "asymmetry": 0.06, "isotope": "2H", "quadrupole_coupling_size_MHz": 0.2, "highest_NQR_line_MHz": 0.153}, "H8": {"Vzz_1e21_V_per_m2": 2.85, "asymmetry": 0.09, "isotope": "2H", "quadrupole_coupling_size_MHz": 0.197, "highest_NQR_line_MHz": 0.152}}}, "ground_state": {"method": "r²SCAN+rVV10", "program": "dft", "energy_above_hull_meV_per_atom": 376, "magnetic_order": "antiferromagnetic"}, "notes_on_the_results": {"notes": ["By Löwdin's projections, Mn's d orbitals hold 5.24 electrons, and dxy + dx²−y² − (dxz + dyz)/2 − dz² is −0.01, with z along the axis of Vzz. These counts move charge from anions to cations, so they compare only between sites with like neighbours, and to about 0.03 electron. A positive imbalance makes Vzz more positive, but uneven p orbitals, which aren't counted, often outweigh it.", "Where the asymmetry is near 1, Vzz's sign and axis say little."]}, "run_times": {"this_property": ["r²SCAN+rVV10 single point with electric field gradients (132 atoms, 30 k-points, spin-polarised): 7.7 min on 16 vCPUs (AMD EPYC).", "r²SCAN+rVV10 single point (132 atoms, 30 k-points, spin-polarised): 10 min on 16 vCPUs (AMD EPYC).", "Together these used 4.8 vCPU-hours."]}}